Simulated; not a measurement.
{"material": "NbIr₃ on 3C-SiC(001)", "family": "contacts to silicon carbide", "design": {"semiconductor": "3C-SiC", "face": "(001)", "contact": "NbIr3"}, "name": "NbIr₃ on 3C-SiC(001)", "semiconductor": "3C-SiC", "semiconductor_face": "(001)", "contact": "NbIr3", "contact_structure": "relaxed from COD 1538111", "contact_space_group": "Pm-3m", "spin": "none, so any magnetic order is left out", "terminating_element": null, "segregated_element": null, "method": "Periodic cells of alternating semiconductor and contact, each with two interfaces and its own orientation of the contact, which takes the strain. The learned potential PET-MAD chose each cell's endings and arrangement. Our DFT code then relaxed all but the semiconductor's middle in r²SCAN (PAW, 480 eV). A barrier joins r²SCAN's Fermi level to the bulk's HSE06 band edges through the electrostatic potential in that middle, with spin–orbit coupling in the valence edge. It and the interface energy are means of the cell's two interfaces. The interface energy is against the bulk semiconductor and the strained contact, whose strain energy is the learned potential's, at the chemical potentials given, which are in the middle of any range that is left free, and against the pure element for any added atoms. That with no reservoir has each cell at the potentials that favour it least, of those that the two crystals allow. A relaxation has settled once its forces are under 0.12 eV/Å and the next step promises under 0.03 eV, or once they are under 0.35 eV/Å and two steps have gained under 0.03 eV.", "check_against_measurements": {"summary": "This method failed its comparison with measurements on such contacts. Against 8 published barriers of cleanly laid or reacted contacts on bare 6H-SiC, it was 0.39 eV off (root mean square), and 0.18 eV too high on average. Seven more, on oxygen-covered 3C-SiC, were 0.71 eV too low. Over all 15, the difference between two contacts was 0.51 eV off, which is worse than the 0.41 eV of predicting none, and had the right sign in only 12 of 23 pairs that differ by 0.2 eV or more. Most compounds, and interface energies, are unchecked. The calculated gaps are 0.11 to 0.14 eV under the measured ones in Hara's thesis (Kyoto University). So these values are this method's, and aren't known to be a real contact's.", "properties": {}}, "notes": ["with one cell, the barrier is that of the arrangement found, and another search could give a different one", "every interface is clean and at 0 K; the search lets the outer 3 to 4 Å of each crystal mix, which for a reactive metal can take up most or all of the contact, as that may be only 11 Å thick", "the search is short and can miss the lowest arrangement, and the barriers have no image lowering or band bending", "the k-mesh is shifted to leave out the zone's centre, so states at a band's very edge aren't sampled; a negative barrier means that the Fermi level lies in the band, and its size is rough", "VASP supplied the band edges' small steps from the k-mesh to the true extrema, and the spin–orbit shift"], "electron_barrier_eV": 0.83, "hole_barrier_eV": 1.39, "hse06_band_gap_eV": 2.22, "interface_energy_J_per_m2": 1.83, "interface_energy_with_no_reservoir_J_per_m2": 2.59, "values_are": "means over the cells", "cells_without_a_result": 0, "barrier_standard_error_eV": 0.27, "barrier_standard_error_is": "from the 0.27 eV by which such a contact's cells usually scatter", "chemical_potentials_against_the_elements_eV": {"Si": -0.36, "C": -0.36, "Nb": -1.35, "Ir": -0.45}, "cells": [{"contact_face": "(100)", "contact_strains_percent": [-0.1, -0.1], "area_angstrom2": 75.8, "formula": "C72Ir53Nb15Si82", "electron_barrier_eV": 0.83, "hole_barrier_eV": 1.39, "interface_energy_J_per_m2": 1.83, "k_mesh": [4, 4, 1], "largest_force_eV_per_angstrom": 0.11, "relaxation_settled": true, "thickest_mixed_layer_angstrom": 0.3, "contact_atoms": 68, "contact_atoms_over_3.6_angstrom_from_the_semiconductors": 42, "structure_from_the_learned_potential": {"lattice_angstrom": [[6.157, 6.157, 0.0], [-6.157, 6.157, 0.0], [-3.233, -0.992, 35.31]], "species": ["Nb", "Ir", "Nb", "Ir", "Ir", "Ir", "Ir", "Nb", "Nb", "Nb", "Si", "Ir", "Ir", "Ir", "Ir", "Ir", "Ir", "Ir", "Ir", "Ir", "Si", "Si", "Si", "Si", "Si", "Si", "Si", "Si", "C", "C", "C", "C", "C", "C", "C", "C", "Si", "Si", "Si", "Si", "Si", "Si", "Si", "Si", "C", "C", "C", "C", "C", "C", "C", "C", "Si", "Si", "Si", "Si", "Si", "Si", "Si", "Si", "C", "C", "C", "C", "C", "C", "C", "C", "Si", "Si", "Si", "Si", "Si", "Si", "Si", "Si", "C", "C", "C", "C", "C", "C", "C", "C", "Si", "Si", "Si", "Si", "Si", "Si", "Si", "Si", "C", "C", "C", "C", "C", "C", "C", "C", "Si", "Si", "Si", "Si", "Si", "Si", "Si", "Si", "C", "C", "C", "C", "C", "C", "C", "C", "Si", "Si", "Si", "Si", "Si", "Si", "Si", "Si", "C", "C", "C", "C", "C", "C", "C", "C", "Si", "Si", "Si", "Si", "Si", "Si", "Si", "Si", "C", "C", "C", "C", "C", "C", "C", "C", "Si", "Si", "Si", "Si", "Si", "Si", "Si", "Si", "C", "C", "C", "C", "C", "C", "C", "C", "Si", "Si", "Si", "Si", "Si", "Si", "Si", "Si", "Ir", "Ir", "Ir", "Ir", "Ir", "Ir", "Ir", "Si", "Ir", "Ir", "Nb", "Ir", "Nb", "Nb", "Nb", "Nb", "Ir", "Ir", "Ir", "Ir", "Ir", "Ir", "Ir", "Ir", "Ir", "Ir", "Ir", "Ir", "Ir", "Ir", "Nb", "Nb", "Nb", "Nb", "Nb", "Ir", "Ir", "Ir", "Ir", "Ir", "Ir", "Ir", "Ir", "Ir", "Ir", "Ir", "Ir", "Ir", "Ir", "Ir"], "cartesian_positions_angstrom": [[-0.27, 11.575, -14.396], [-1.555, 1.672, -14.348], [2.064, 6.698, -14.394], [3.336, 4.237, -14.296], [-0.367, 5.48, -14.283], [-4.047, 6.675, -14.279], [0.894, 9.081, -14.257], [-2.773, 4.114, -14.274], [-1.601, 7.934, -14.251], [0.887, 2.932, -14.228], [4.01, 6.025, -12.576], [-4.621, 4.774, -12.513], [1.476, 4.859, -12.498], [-2.201, 6.019, -12.43], [-0.994, 3.572, -12.423], [-0.963, 9.946, -12.389], [-3.374, 8.506, -12.302], [0.209, 1.111, -12.31], [0.186, 7.341, -12.292], [2.842, 8.167, -12.238], [-1.521, 1.601, -10.532], [-1.528, 7.692, -10.536], [-4.618, 7.687, -10.376], [-1.783, 4.645, -10.362], [1.495, 7.734, -10.337], [4.325, 4.565, -10.301], [-4.334, 4.622, -10.252], [1.847, 4.614, -10.238], [4.618, 6.19, -9.329], [-1.552, 3.069, -9.284], [-1.527, 6.188, -9.282], [-1.556, 9.175, -9.259], [1.516, 3.055, -9.238], [1.555, 6.192, -9.232], [-4.585, 6.184, -9.232], [1.518, 9.24, -9.213], [-0.008, 0.011, -8.211], [-0.003, 6.167, -8.187], [-0.023, 3.086, -8.185], [3.102, 6.186, -8.175], [-0.026, 9.238, -8.169], [-3.083, 9.204, -8.16], [3.084, 9.222, -8.161], [-3.047, 6.178, -8.156], [3.086, 4.62, -7.098], [-0.013, 10.79, -7.098], [-0.011, 1.542, -7.094], [-0.007, 4.625, -7.092], [-3.069, 4.619, -7.084], [-0.004, 7.699, -7.076], [3.088, 7.698, -7.062], [-3.077, 7.693, -7.051], [1.539, 4.621, -6.004], [1.536, 10.779, -6.002], [4.617, 4.623, -5.994], [1.53, 1.538, -5.992], [-1.537, 4.62, -5.988], [1.538, 7.696, -5.99], [-1.534, 1.54, -5.985], [-1.535, 7.698, -5.979], [-1.537, 3.08, -4.896], [-1.538, 6.157, -4.894], [-4.622, 6.157, -4.901], [1.537, 3.082, -4.904], [1.539, 6.156, -4.902], [1.538, 9.239, -4.904], [-1.538, 9.241, -4.897], [4.618, 6.158, -4.896], [0.0, 0.0, -3.81], [0.0, 3.079, -3.81], [-3.079, 3.079, -3.81], [-3.079, 6.157, -3.81], [3.079, 3.079, -3.81], [3.079, 6.157, -3.81], [0.0, 6.157, -3.81], [0.0, 9.236, -3.81], [0.0, 1.539, -2.721], [0.0, 4.618, -2.721], [-3.079, 4.618, -2.721], [-3.079, 7.696, -2.721], [3.079, 4.618, -2.721], [3.079, 7.696, -2.721], [0.0, 7.696, -2.721], [0.0, 10.775, -2.721], [1.539, 10.775, -1.633], [1.539, 1.539, -1.633], [4.618, 7.696, -1.633], [-1.539, 4.618, -1.633], [-1.539, 7.696, -1.633], [4.618, 4.618, -1.633], [1.539, 4.618, -1.633], [1.539, 7.696, -1.633], [-4.618, 6.157, -0.544], [1.539, 3.079, -0.544], [-1.539, 3.079, -0.544], [-1.539, 6.157, -0.544], [-1.539, 9.236, -0.544], [4.618, 6.157, -0.544], [1.539, 6.157, -0.544], [1.539, 9.236, -0.544], [-3.079, 3.079, 0.544], [-3.079, 6.157, 0.544], [0.0, 0.0, 0.544], [0.0, 3.079, 0.544], [0.0, 6.157, 0.544], [0.0, 9.236, 0.544], [3.079, 3.079, 0.544], [3.079, 6.157, 0.544], [-3.079, 4.618, 1.633], [-3.079, 7.696, 1.633], [0.0, 1.539, 1.633], [0.0, 4.618, 1.633], [0.0, 7.696, 1.633], [0.0, 10.775, 1.633], [3.079, 4.618, 1.633], [3.079, 7.696, 1.633], [4.618, 7.696, 2.721], [-1.539, 4.618, 2.721], [-4.618, 4.618, 2.721], [1.539, 1.539, 2.721], [1.539, 4.618, 2.721], [1.539, 7.696, 2.721], [-1.539, 7.696, 2.721], [4.618, 4.618, 2.721], [-1.539, 3.079, 3.81], [-1.539, 6.157, 3.81], [-4.618, 6.157, 3.81], [1.539, 3.079, 3.81], [1.539, 6.157, 3.81], [1.539, 9.236, 3.81], [-1.539, 9.236, 3.81], [4.618, 6.157, 3.81], [0.001, 0.003, 4.902], [0.001, 3.07, 4.896], [-3.077, 3.081, 4.903], [-3.078, 6.156, 4.913], [3.079, 3.073, 4.903], [3.079, 6.157, 4.908], [-0.001, 6.161, 4.901], [-0.0, 9.228, 4.895], [-0.003, 10.768, 5.968], [-0.004, 4.611, 5.965], [3.074, 4.607, 5.992], [3.086, 7.707, 5.996], [-0.002, 7.699, 5.997], [0.006, 1.54, 5.998], [-3.082, 4.612, 6.006], [-3.075, 7.699, 6.01], [-1.525, 10.74, 7.064], [1.516, 4.616, 7.065], [-1.515, 4.583, 7.076], [1.511, 10.772, 7.079], [1.544, 7.726, 7.083], [-1.532, 1.541, 7.097], [-1.535, 7.693, 7.111], [1.542, 1.563, 7.106], [1.534, 6.182, 8.116], [4.631, 6.125, 8.123], [-1.508, 6.121, 8.157], [-4.635, 6.17, 8.163], [-1.519, 9.222, 8.198], [1.495, 9.248, 8.193], [1.504, 3.104, 8.189], [-1.51, 3.058, 8.199], [3.077, 5.859, 9.159], [-3.071, 5.793, 9.167], [-3.081, 3.349, 9.234], [0.039, 6.212, 9.249], [3.074, 3.362, 9.249], [6.129, 6.177, 9.254], [-0.004, 9.25, 9.444], [0.024, 3.104, 9.461], [-0.439, 1.367, 11.164], [0.671, 4.99, 11.186], [0.669, 11.112, 11.184], [-0.453, 7.52, 11.202], [2.013, 8.719, 11.303], [2.009, 2.563, 11.316], [-1.743, 3.806, 11.319], [-2.871, 6.51, 11.335], [-1.752, 9.96, 11.334], [3.197, 6.279, 11.4], [3.826, 8.16, 13.159], [-3.596, 4.536, 13.101], [0.127, 9.355, 13.17], [2.554, 4.395, 13.169], [-4.883, 6.89, 13.183], [-1.048, 5.627, 13.205], [1.32, 6.866, 13.166], [5.062, 5.677, 13.173], [0.121, 3.187, 13.186], [-2.294, 8.093, 13.188], [-0.486, 1.345, 15.146], [-1.724, 9.97, 15.147], [-2.96, 6.279, 15.126], [1.972, 8.753, 15.12], [0.727, 5.05, 15.153], [-1.733, 3.821, 15.146], [3.2, 6.274, 15.135], [1.964, 2.575, 15.137], [0.74, 11.2, 15.143], [-0.496, 7.511, 15.154], [3.808, 8.128, 17.085], [2.597, 4.431, 17.089], [-4.813, 6.894, 17.085], [0.133, 9.363, 17.082], [-1.124, 5.658, 17.088], [0.119, 3.195, 17.092], [5.05, 5.66, 17.09], [-2.346, 8.129, 17.092], [-3.581, 4.427, 17.093], [1.358, 6.902, 17.083], [-0.495, 1.363, 19.041], [-1.718, 9.972, 19.051], [-2.973, 6.278, 19.044], [1.976, 8.739, 19.042], [0.73, 5.044, 19.02], [-1.738, 3.809, 19.048], [3.215, 6.289, 19.015], [1.969, 2.576, 19.041], [0.727, 11.207, 19.052], [-0.498, 7.512, 19.021]]}, "structure_relaxed_in_r2scan": {"lattice_angstrom": [[6.157, 6.157, 0.0], [-6.157, 6.157, 0.0], [-3.23, -0.962, 35.29]], "species": ["Nb", "Ir", "Nb", "Ir", "Ir", "Ir", "Ir", "Nb", "Nb", "Nb", "Si", "Ir", "Ir", "Ir", "Ir", "Ir", "Ir", "Ir", "Ir", "Ir", "Si", "Si", "Si", "Si", "Si", "Si", "Si", "Si", "C", "C", "C", "C", "C", "C", "C", "C", "Si", "Si", "Si", "Si", "Si", "Si", "Si", "Si", "C", "C", "C", "C", "C", "C", "C", "C", "Si", "Si", "Si", "Si", "Si", "Si", "Si", "Si", "C", "C", "C", "C", "C", "C", "C", "C", "Si", "Si", "Si", "Si", "Si", "Si", "Si", "Si", "C", "C", "C", "C", "C", "C", "C", "C", "Si", "Si", "Si", "Si", "Si", "Si", "Si", "Si", "C", "C", "C", "C", "C", "C", "C", "C", "Si", "Si", "Si", "Si", "Si", "Si", "Si", "Si", "C", "C", "C", "C", "C", "C", "C", "C", "Si", "Si", "Si", "Si", "Si", "Si", "Si", "Si", "C", "C", "C", "C", "C", "C", "C", "C", "Si", "Si", "Si", "Si", "Si", "Si", "Si", "Si", "C", "C", "C", "C", "C", "C", "C", "C", "Si", "Si", "Si", "Si", "Si", "Si", "Si", "Si", "C", "C", "C", "C", "C", "C", "C", "C", "Si", "Si", "Si", "Si", "Si", "Si", "Si", "Si", "Ir", "Ir", "Ir", "Ir", "Ir", "Ir", "Ir", "Si", "Ir", "Ir", "Nb", "Ir", "Nb", "Nb", "Nb", "Nb", "Ir", "Ir", "Ir", "Ir", "Ir", "Ir", "Ir", "Ir", "Ir", "Ir", "Ir", "Ir", "Ir", "Ir", "Nb", "Nb", "Nb", "Nb", "Nb", "Ir", "Ir", "Ir", "Ir", "Ir", "Ir", "Ir", "Ir", "Ir", "Ir", "Ir", "Ir", "Ir", "Ir", "Ir"], "cartesian_positions_angstrom": [[-0.225, 11.55, -14.374], [-1.521, 1.659, -14.354], [2.083, 6.66, -14.364], [3.358, 4.201, -14.303], [-0.328, 5.448, -14.302], [-4.008, 6.669, -14.294], [0.91, 9.062, -14.274], [-2.753, 4.107, -14.253], [-1.549, 7.9, -14.229], [0.92, 2.916, -14.21], [4.049, 6.023, -12.579], [-4.576, 4.759, -12.499], [1.505, 4.826, -12.474], [-2.184, 5.958, -12.443], [-0.952, 3.544, -12.451], [-0.94, 9.956, -12.362], [-3.329, 8.485, -12.309], [0.261, 1.095, -12.314], [0.211, 7.315, -12.282], [2.866, 8.169, -12.241], [-1.498, 1.622, -10.55], [-1.509, 7.676, -10.527], [-4.591, 7.677, -10.382], [-1.508, 4.658, -10.413], [1.52, 7.715, -10.344], [4.348, 4.549, -10.284], [-4.642, 4.599, -10.272], [1.826, 4.597, -10.21], [4.626, 6.204, -9.336], [-1.555, 3.096, -9.293], [-1.504, 6.171, -9.279], [-1.549, 9.152, -9.242], [1.516, 3.027, -9.22], [1.567, 6.192, -9.221], [-4.59, 6.153, -9.242], [1.511, 9.232, -9.216], [-0.012, 0.011, -8.195], [0.016, 6.17, -8.166], [-0.024, 3.084, -8.171], [3.112, 6.188, -8.171], [-0.029, 9.223, -8.144], [-3.08, 9.182, -8.149], [3.087, 9.238, -8.164], [-3.041, 6.145, -8.165], [3.088, 4.612, -7.102], [-0.013, 10.782, -7.089], [-0.017, 1.539, -7.088], [0.001, 4.625, -7.083], [-3.068, 4.615, -7.077], [0.002, 7.693, -7.057], [3.092, 7.707, -7.071], [-3.078, 7.667, -7.056], [1.546, 4.617, -6.0], [1.538, 10.778, -5.998], [4.614, 4.621, -5.993], [1.528, 1.53, -5.992], [-1.533, 4.617, -5.986], [1.549, 7.697, -5.986], [-1.537, 1.541, -5.981], [-1.537, 7.69, -5.976], [-1.536, 3.079, -4.895], [-1.539, 6.153, -4.893], [-4.622, 6.153, -4.9], [1.54, 3.076, -4.906], [1.541, 6.154, -4.902], [1.538, 9.239, -4.902], [-1.54, 9.237, -4.9], [4.616, 6.156, -4.897], [0.0, 0.0, -3.81], [0.0, 3.079, -3.81], [-3.079, 3.079, -3.81], [-3.079, 6.157, -3.81], [3.079, 3.079, -3.81], [3.079, 6.157, -3.81], [0.0, 6.157, -3.81], [0.0, 9.236, -3.81], [0.0, 1.539, -2.721], [0.0, 4.618, -2.721], [-3.079, 4.618, -2.721], [-3.079, 7.696, -2.721], [3.079, 4.618, -2.721], [3.079, 7.696, -2.721], [0.0, 7.696, -2.721], [0.0, 10.775, -2.721], [1.539, 10.775, -1.633], [1.539, 1.539, -1.633], [4.618, 7.696, -1.633], [-1.539, 4.618, -1.633], [-1.539, 7.696, -1.633], [4.618, 4.618, -1.633], [1.539, 4.618, -1.633], [1.539, 7.696, -1.633], [-4.618, 6.157, -0.544], [1.539, 3.079, -0.544], [-1.539, 3.079, -0.544], [-1.539, 6.157, -0.544], [-1.539, 9.236, -0.544], [4.618, 6.157, -0.544], [1.539, 6.157, -0.544], [1.539, 9.236, -0.544], [-3.079, 3.079, 0.544], [-3.079, 6.157, 0.544], [0.0, 0.0, 0.544], [0.0, 3.079, 0.544], [0.0, 6.157, 0.544], [0.0, 9.236, 0.544], [3.079, 3.079, 0.544], [3.079, 6.157, 0.544], [-3.079, 4.618, 1.633], [-3.079, 7.696, 1.633], [0.0, 1.539, 1.633], [0.0, 4.618, 1.633], [0.0, 7.696, 1.633], [0.0, 10.775, 1.633], [3.079, 4.618, 1.633], [3.079, 7.696, 1.633], [4.618, 7.696, 2.721], [-1.539, 4.618, 2.721], [-4.618, 4.618, 2.721], [1.539, 1.539, 2.721], [1.539, 4.618, 2.721], [1.539, 7.696, 2.721], [-1.539, 7.696, 2.721], [4.618, 4.618, 2.721], [-1.539, 3.079, 3.81], [-1.539, 6.157, 3.81], [-4.618, 6.157, 3.81], [1.539, 3.079, 3.81], [1.539, 6.157, 3.81], [1.539, 9.236, 3.81], [-1.539, 9.236, 3.81], [4.618, 6.157, 3.81], [-0.001, 0.007, 4.896], [0.002, 3.072, 4.893], [-3.078, 3.082, 4.902], [-3.079, 6.156, 4.91], [3.077, 3.074, 4.901], [3.079, 6.161, 4.906], [-0.002, 6.16, 4.894], [-0.002, 9.229, 4.889], [-0.004, 10.771, 5.958], [0.001, 4.612, 5.962], [3.073, 4.61, 5.988], [3.092, 7.709, 5.997], [-0.003, 7.698, 5.982], [0.011, 1.543, 5.994], [-3.079, 4.613, 6.007], [-3.074, 7.698, 6.008], [-1.527, 10.742, 7.048], [1.517, 4.628, 7.056], [-1.508, 4.58, 7.073], [1.502, 10.776, 7.064], [1.539, 7.733, 7.064], [-1.522, 1.544, 7.094], [-1.53, 7.687, 7.094], [1.544, 1.571, 7.1], [1.537, 6.192, 8.114], [4.636, 6.124, 8.12], [-1.494, 6.118, 8.146], [-4.649, 6.172, 8.16], [-1.516, 9.221, 8.179], [1.482, 9.253, 8.167], [1.524, 3.12, 8.189], [-1.496, 3.057, 8.208], [3.079, 6.002, 9.153], [-3.07, 5.794, 9.135], [-3.093, 3.355, 9.224], [0.038, 6.211, 9.252], [3.098, 3.293, 9.251], [6.123, 6.178, 9.267], [-0.002, 9.244, 9.411], [0.044, 3.11, 9.469], [-0.403, 1.371, 11.179], [0.692, 5.013, 11.211], [0.714, 11.103, 11.173], [-0.407, 7.541, 11.185], [2.068, 8.736, 11.311], [2.037, 2.596, 11.321], [-1.71, 3.818, 11.31], [-2.741, 6.723, 11.226], [-1.728, 9.98, 11.319], [3.239, 6.297, 11.392], [3.856, 8.164, 13.116], [-3.575, 4.497, 13.136], [0.15, 9.368, 13.154], [2.612, 4.429, 13.133], [-4.811, 6.889, 13.138], [-1.043, 5.643, 13.162], [1.346, 6.877, 13.174], [5.115, 5.685, 13.17], [0.153, 3.207, 13.184], [-2.264, 8.136, 13.213], [-0.45, 1.354, 15.13], [-1.687, 9.984, 15.146], [-2.924, 6.285, 15.128], [2.006, 8.761, 15.129], [0.761, 5.054, 15.138], [-1.695, 3.831, 15.136], [3.237, 6.29, 15.129], [1.998, 2.587, 15.134], [0.776, 11.206, 15.138], [-0.46, 7.517, 15.135], [3.85, 8.136, 17.077], [2.624, 4.437, 17.083], [-4.777, 6.907, 17.058], [0.167, 9.368, 17.072], [-1.089, 5.665, 17.077], [0.154, 3.204, 17.078], [5.088, 5.671, 17.078], [-2.308, 8.135, 17.081], [-3.545, 4.435, 17.083], [1.389, 6.906, 17.064], [-0.446, 1.364, 19.022], [-1.685, 9.976, 19.026], [-2.94, 6.29, 19.035], [2.006, 8.742, 19.006], [0.761, 5.054, 18.994], [-1.699, 3.822, 19.022], [3.246, 6.295, 19.001], [1.997, 2.587, 19.027], [0.769, 11.217, 19.034], [-0.462, 7.512, 19.008]]}}], "notes_on_the_results": {"notes": ["the search could add or remove atoms at the chemical potentials given, as if from a reservoir, and the interface energy includes what that gained; had the two crystals been their only source, with pure elements left over, the same cells would give 2.59 J/m², or less if those elements reacted in turn"]}, "run_times": ["structure search with the learned potential PET-MAD (222 atoms): 1,959 s on 16 vCPUs (AMD EPYC).", "r²SCAN relaxation in our DFT code (222 atoms): 378 s on 16 vCPUs (AMD EPYC).", "r²SCAN single point in our DFT code (222 atoms): 1,018 s on 16 vCPUs (AMD EPYC)."]}